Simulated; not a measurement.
{"formula": "Ca2AgAu3Sn4", "space_group": "P-4m2", "property": "Mössbauer parameters", "of": {"nucleus": "119Sn"}, "method": {"name": "r²SCAN", "program": "dft", "known_error": "In our tests its isomer shifts missed 27 measured ones by 0.12 mm/s on average, and its splittings were typically a quarter off, and too large for tin(II)."}, "notes": ["The parameters are for atoms at rest. Velocities are for the γ ray of 23.87 keV. The splitting has the sign of eQVzz, for the excited level's tabulated quadrupole moment Q of −132 mb (Stone, IAEA, INDC(NDS)-0833, 2021). A site's number counts its element's sites in the structure's order.", "The isomer shift is against CaSnO₃ or SnO₂, from the density at the nucleus by a straight line that is fitted to the measured shifts of 27 sites. How well it ranks similar crystals hasn't been tested.", "Spin–orbit coupling is left out, which can move the gradients at and beside Au and Sn. In our tests it moved some heavy elements' by next to nothing, and Bi's in Bi₂Se₃ by over half.", "The remaining notes are on the crystal's structure and ground state.", "r²SCAN puts grey tin, the reference for Sn, about 0.1 eV per atom too far below white tin, the metal (against the real difference in Mehl et al., arXiv:2010.07168). So a metal's formation energy can be about 0.1 eV too high for each Sn atom, as our fit to measured intermetallics also finds, with a wide scatter. That changes its energy above the hull only where elemental Sn is a competing phase."], "structure": {"cell": {"a": 4.553, "c": 11.668}, "sites": [["Ca", "2g", 0, 0.5, 0.236], ["Ag", "1a", 0, 0, 0], ["Au", "1b", 0.5, 0.5, 0], ["Au", "2g", 0, 0.5, 0.641], ["Sn", "1c", 0.5, 0.5, 0.5], ["Sn", "1d", 0, 0, 0.5], ["Sn", "2g", 0, 0.5, 0.8665]], "relaxed_in": "r²SCAN", "starting_structure": "a calculated one from the Alexandria database"}, "values": {"sites": {"Sn1": {"isomer_shift_mm_per_s": 2.18, "quadrupole_splitting_mm_per_s": 0.69, "Vzz_1e21_V_per_m2": -8.3, "asymmetry": 0, "Vzz_axis": "along c"}, "Sn2": {"isomer_shift_mm_per_s": 2.18, "quadrupole_splitting_mm_per_s": 0.7, "Vzz_1e21_V_per_m2": -8.5, "asymmetry": 0, "Vzz_axis": "along c"}, "Sn3": {"isomer_shift_mm_per_s": 1.79, "quadrupole_splitting_mm_per_s": -0.14, "Vzz_1e21_V_per_m2": 1.6, "asymmetry": 0.69, "Vzz_axis": "at right angles to c"}}, "mean_isomer_shift_mm_per_s": 1.98}, "ground_state": {"method": "r²SCAN", "program": "dft", "energy_above_hull_meV_per_atom": 53, "magnetic_order": "none"}, "notes_on_the_results": {"notes": ["At Sn3, a coarser mesh of k-points changes the quadrupole splitting by 0.03 mm/s.", "By Löwdin's projections, Sn1's valence shell holds 1.57 s and 2.86 p electrons, of which the p orbital along the axis of Vzz holds 1.11 electrons, and the two across it 0.87 each on average; Sn2's valence shell holds 1.57 s and 2.86 p electrons, of which the p orbital along the axis of Vzz holds 1.11 electrons, and the two across it 0.87 each on average; Sn3's valence shell holds 1.53 s and 3.31 p electrons, of which the p orbital along the axis of Vzz holds 1.11 electrons, and the two across it 1.10 each on average. These counts move charge from anions to cations, so they compare only between sites with like neighbours, and to about 0.03 electron. In our tests such counts followed large changes of a gradient, but not always those of about 10%. In a few test crystals an s electron was worth about +3.6 mm/s of shift, and a p electron −0.4."]}, "run_times": {"this_property": ["r²SCAN single point with electric field gradients, 2 runs (10 atoms): 17 s (768 k-points) and 32 s (1,620 k-points) on 16 vCPUs (AMD EPYC).", "r²SCAN single point (10 atoms, 384 k-points): 59 s on 4 vCPUs (AMD EPYC).", "Together these used 17 vCPU-minutes."]}}